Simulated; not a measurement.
{"material": "amorphous SiO₂/largely crystalline HfO₂ with an oxide layer of Pr", "family": "dipole layers between amorphous silica and largely crystalline hafnia", "design": {"dopant": "Pr", "codopant": null, "share": 50}, "added_cations_1e14_per_cm2": {"Pr": 7.26}, "method": "Learned potentials made this structure. NEP89 quenched the two films, and PET-MAD relaxed them, and then, with every mass set to 25 u, melted the middle of the stack at 5000 K, held it at 3200 K for 4.5 ps, cooled it to 1400 K in 9 ps and then to 100 K, and relaxed it. r²SCAN in our DFT code at 500 eV (PAW, Γ point, dipole correction) then relaxed it for up to 12 steps, towards 0.12 eV/Å. Atoms tagged 0 stayed where the potentials put them, and those tagged 2 moved as one body. The undoped stacks' and crystalline oxides' values were calculated beforehand in our DFT code, with the same PAW files. A threshold shift is the vacuum step of a blank, which is the same stack with a layer of HfO₂, less this stack's. The learned potential is poor for open 4f shells, so it melted La in place of Pr, and only the DFT relaxation tells the two apart. There Pr is trivalent, with its 4f electrons held in the core, so their levels are left out of the gap.", "check_against_measurements": "This method missed its check: for six elements, differences between mean shifts were 0.32 V off, where 0.25 was allowed and predicting no change gives 0.44. That supports a large change's direction, and not its size. The other quantities are unchecked. No measured shift was compared for Pr.", "limits": "There is no silicon channel, gate metal or fixed charge, and the layer was put at the interface by hand. The potentials have no explicit long-range electrostatics. PET-MAD's energies favour large dipoles more than r²SCAN's do, so it probably exaggerates differences between layers. The slab's free faces can set its gap. The melt's height is fixed by an assumed volume for each oxide, which the added thickness mostly repeats.", "note": "This is one small glass. Its step scatters from glass to glass by 0.6 to 1.2 V, depending on the layer, so only the mean of many is a prediction. A state's shares are as our DFT code divides it among the atoms, and another division would give other shares.", "caution": "Some of these results are doubtful; see the notes after them.", "zero_of_the_shifts": "The blank only adds HfO₂ to HfO₂, which should shift nothing, yet its vacuum step lies 0.26 ± 0.05 V from that of the stack with no layer, for an unknown cause. So the zero of these shifts is unsure by about that much, and those from the blank were mostly more negative than the measured ones.", "threshold_shift_of_all_cells_V": {"mean": -0.682, "standard_error": 0.071, "cells": 128, "mean_from_the_stack_with_no_layer": -0.417}, "r2SCAN": {"vacuum_step_hafnia_less_silica_eV": -1.055, "slab_gap_eV": 4.43, "highest_filled_state_shares": {"Si": 0.0, "O": 0.95, "Hf": 0.04, "Pr": 0.0}, "lowest_empty_state_shares": {"Si": 0.01, "O": 0.51, "Hf": 0.36, "Pr": 0.13}, "threshold_shift_V": -0.418, "largest_force_left_eV_per_angstrom": 0.165, "dopants": {"Pr": {"effective_coordination_number": 5.11, "oxygen_bond_angstrom": 2.396, "share_of_its_oxygens_on_Si": 0.52, "share_of_its_oxygens_on_Hf": 0.55}}, "Si_O_Si_bridges": 41, "oxygens_on_one_Si": 13, "O_O_bonds": 0}, "structure_from_the_learned_potentials": {"cell_angstrom": [10.5, 10.5, 29.0], "elements": "Si Si O O O O O Si O O Si O O O Si O O O Si O O Si Si O O O O Si O O O O Si O Si O Si O Si O O O O O Si O Si Si Si O O Si Si O O O O O O Si O O O O O Si O Si Si O Si O O O O Hf O Hf Hf Hf O O O O O O Hf Hf Hf O O O Hf Hf Hf O O O O O Hf O O O O Hf Hf O O Hf O Hf O O O Hf Hf O O O Hf Hf O O Hf O Hf Hf O Hf O Hf O O O O O O O O O O O O Pr Pr O O Pr Pr O O Pr O O O O O Pr O Pr O O Pr", "tags": "00011101010000001100100100011011000111101101111110000000010110110001011022212212211211211212211211212222111122221212121212111122212211111111222211111111111111111111", "positions_angstrom": [[7.484, 8.54, 6.039], [7.099, 0.85, 6.027], [1.597, 6.34, 5.696], [6.917, 2.87, 13.89], [5.521, 4.25, 11.923], [8.297, 9.459, 11.497], [4.735, 9.194, 8.705], [1.615, 7.888, 10.953], [6.748, 2.186, 5.161], [10.16, 0.709, 11.039], [2.865, 2.581, 6.164], [6.34, 3.605, 7.271], [8.898, 7.745, 6.085], [1.711, 3.65, 5.727], [1.023, 4.974, 6.338], [5.766, 0.5, 6.927], [4.368, 6.261, 10.826], [6.855, 6.633, 11.898], [5.43, 6.338, 5.802], [4.28, 2.982, 5.524], [8.136, 4.366, 11.614], [6.027, 9.98, 8.177], [9.657, 0.68, 7.857], [10.415, 3.16, 11.287], [5.428, 6.012, 7.417], [2.886, 7.628, 7.653], [1.308, 4.886, 7.94], [3.873, 4.839, 11.37], [1.552, 6.496, 10.115], [9.919, 5.189, 6.146], [6.582, 0.222, 9.504], [10.256, 5.701, 12.456], [6.574, 5.019, 8.054], [10.076, 2.051, 8.652], [5.82, 3.424, 5.73], [1.814, 1.862, 9.982], [5.769, 2.751, 12.776], [3.007, 4.928, 12.691], [2.816, 8.472, 16.518], [6.456, 7.503, 5.373], [4.388, 1.49, 9.851], [9.884, 5.136, 9.831], [7.07, 8.876, 7.587], [2.269, 7.752, 12.407], [6.79, 5.179, 11.222], [6.521, 4.926, 9.648], [9.731, 4.64, 11.368], [5.556, 0.724, 10.678], [9.559, 9.74, 10.557], [3.097, 2.569, 7.763], [2.08, 8.963, 5.567], [1.762, 10.338, 6.398], [2.645, 7.499, 6.049], [8.332, 1.097, 7.047], [2.472, 10.2, 7.841], [7.482, 9.965, 5.227], [10.321, 6.966, 8.097], [2.626, 8.831, 10.091], [4.007, 6.961, 5.359], [0.572, 5.864, 9.016], [5.014, 10.059, 11.644], [2.395, 1.121, 5.643], [9.46, 9.968, 8.945], [3.448, 3.883, 10.139], [0.201, 0.15, 6.727], [9.241, 6.435, 6.976], [7.943, 5.784, 7.667], [0.234, 1.999, 10.191], [3.154, 8.936, 8.575], [0.111, 8.535, 10.963], [3.192, 2.464, 9.385], [5.884, 4.93, 5.075], [5.545, 4.129, 21.909], [5.547, 7.629, 21.902], [8.073, 0.636, 22.103], [8.188, 9.344, 18.661], [8.07, 7.634, 22.1], [4.288, 0.629, 23.486], [5.366, 7.825, 19.751], [9.538, 4.132, 23.498], [2.818, 7.626, 22.093], [4.036, 1.499, 18.752], [1.503, 9.458, 20.286], [0.298, 0.642, 21.905], [9.386, 7.901, 19.214], [4.242, 9.297, 16.509], [4.29, 4.127, 23.492], [5.713, 4.16, 19.84], [5.933, 6.272, 16.784], [5.578, 2.381, 23.866], [9.65, 3.57, 17.595], [0.294, 4.129, 21.915], [9.539, 7.632, 23.487], [0.617, 2.656, 16.294], [9.738, 5.57, 16.63], [3.139, 2.375, 23.921], [9.169, 0.458, 19.032], [1.643, 2.031, 20.222], [0.33, 9.384, 23.849], [6.806, 9.38, 20.244], [1.707, 9.38, 22.382], [0.296, 7.628, 21.904], [2.822, 0.632, 22.096], [3.14, 9.377, 23.907], [2.211, 3.8, 17.211], [2.299, 0.464, 19.164], [4.172, 3.127, 17.302], [3.874, 4.226, 19.183], [8.389, 5.887, 23.92], [9.542, 0.633, 23.49], [5.549, 0.639, 21.907], [1.703, 2.379, 22.395], [6.584, 10.463, 14.601], [5.578, 9.38, 23.854], [1.915, 6.146, 20.068], [6.955, 5.882, 22.392], [5.611, 0.594, 19.654], [8.07, 4.132, 22.112], [1.725, 1.485, 15.137], [3.14, 5.882, 23.918], [2.634, 5.609, 18.178], [6.957, 9.384, 22.39], [1.871, 8.888, 17.838], [6.078, 7.554, 15.295], [6.328, 9.403, 16.218], [6.521, 7.937, 18.04], [4.287, 7.627, 23.482], [1.702, 5.876, 22.394], [8.391, 9.383, 23.918], [0.774, 7.735, 19.558], [0.329, 5.884, 23.866], [6.954, 2.383, 22.397], [4.385, 6.688, 18.44], [0.625, 6.274, 17.912], [4.94, 1.895, 16.007], [4.247, 9.542, 19.695], [6.486, 5.948, 20.203], [6.138, 3.54, 17.99], [9.425, 1.637, 15.486], [8.352, 9.231, 16.647], [8.391, 2.382, 23.925], [5.578, 5.881, 23.858], [0.33, 2.379, 23.869], [2.819, 4.128, 22.109], [0.034, 9.894, 15.932], [1.651, 6.076, 14.171], [4.32, 2.235, 13.084], [2.778, 6.843, 16.394], [4.778, 7.927, 12.19], [3.685, 0.616, 14.56], [6.644, 2.352, 20.286], [0.296, 4.451, 15.348], [8.387, 0.855, 13.217], [6.451, 1.768, 11.603], [6.538, 0.238, 17.904], [2.116, 9.018, 15.146], [9.582, 9.596, 13.913], [4.599, 4.875, 16.352], [7.367, 2.612, 16.251], [10.033, 6.986, 15.192], [9.959, 2.368, 19.682], [7.704, 5.379, 16.519], [1.03, 1.18, 17.782], [8.838, 7.606, 13.224]]}, "structure_after_r2SCAN": {"cell_angstrom": [10.5, 10.5, 29.0], "elements": "Si Si O O O O O Si O O Si O O O Si O O O Si O O Si Si O O O O Si O O O O Si O Si O Si O Si O O O O O Si O Si Si Si O O Si Si O O O O O O Si O O O O O Si O Si Si O Si O O O O Hf O Hf Hf Hf O O O O O O Hf Hf Hf O O O Hf Hf Hf O O O O O Hf O O O O Hf Hf O O Hf O Hf O O O Hf Hf O O O Hf Hf O O Hf O Hf Hf O Hf O Hf O O O O O O O O O O O O Pr Pr O O Pr Pr O O Pr O O O O O Pr O Pr O O Pr", "tags": "00011101010000001100100100011011000111101101111110000000010110110001011022212212211211211212211211212222111122221212121212111122212211111111222211111111111111111111", "positions_angstrom": [[7.484, 8.54, 6.039], [7.099, 0.85, 6.027], [1.597, 6.34, 5.696], [6.823, 2.948, 13.74], [5.5, 4.36, 11.881], [8.27, 9.492, 11.301], [4.735, 9.194, 8.705], [1.635, 7.832, 10.95], [6.748, 2.186, 5.161], [10.286, 0.634, 10.965], [2.865, 2.581, 6.164], [6.34, 3.605, 7.271], [8.898, 7.745, 6.085], [1.711, 3.65, 5.727], [1.023, 4.974, 6.338], [5.766, 0.5, 6.927], [4.376, 6.33, 10.806], [6.852, 6.749, 11.848], [5.43, 6.338, 5.802], [4.28, 2.982, 5.524], [8.084, 4.479, 11.608], [6.027, 9.98, 8.177], [9.657, 0.68, 7.857], [10.187, 3.06, 11.317], [5.428, 6.012, 7.417], [2.886, 7.628, 7.653], [1.308, 4.886, 7.94], [3.875, 4.884, 11.241], [1.56, 6.457, 10.092], [9.919, 5.189, 6.146], [6.556, 0.23, 9.498], [10.301, 5.714, 12.283], [6.574, 5.019, 8.054], [10.076, 2.051, 8.652], [5.82, 3.424, 5.73], [1.808, 2.086, 10.042], [5.712, 2.813, 12.604], [2.876, 4.794, 12.447], [2.486, 8.666, 16.014], [6.456, 7.503, 5.373], [4.313, 1.425, 9.801], [9.894, 5.032, 9.755], [7.07, 8.876, 7.587], [2.263, 7.667, 12.411], [6.745, 5.29, 11.196], [6.523, 4.964, 9.637], [9.672, 4.618, 11.306], [5.501, 0.726, 10.652], [9.606, 9.707, 10.479], [3.097, 2.569, 7.763], [2.08, 8.963, 5.567], [1.762, 10.338, 6.398], [2.645, 7.499, 6.049], [8.332, 1.097, 7.047], [2.472, 10.2, 7.841], [7.482, 9.965, 5.227], [10.321, 6.966, 8.097], [2.581, 8.828, 10.077], [4.007, 6.961, 5.359], [0.565, 5.847, 9.004], [4.949, 10.111, 11.668], [2.395, 1.121, 5.643], [9.494, 9.927, 8.879], [3.631, 3.95, 9.951], [0.201, 0.15, 6.727], [9.241, 6.435, 6.976], [7.943, 5.784, 7.667], [0.226, 2.01, 10.184], [3.154, 8.936, 8.575], [0.099, 8.463, 10.942], [3.216, 2.511, 9.366], [5.884, 4.93, 5.075], [5.199, 4.266, 21.297], [5.202, 7.766, 21.291], [7.727, 0.773, 21.492], [7.822, 9.332, 18.105], [7.724, 7.771, 21.488], [3.943, 0.766, 22.875], [4.989, 7.928, 19.164], [9.192, 4.268, 22.886], [2.473, 7.763, 21.482], [3.751, 1.657, 18.2], [1.137, 9.607, 19.716], [-0.048, 0.779, 21.293], [9.039, 7.952, 18.702], [3.93, 9.446, 16.007], [3.944, 4.264, 22.88], [5.329, 4.318, 19.205], [5.525, 6.324, 16.175], [5.233, 2.518, 23.254], [9.28, 3.612, 17.19], [-0.052, 4.266, 21.304], [9.193, 7.769, 22.875], [0.29, 2.746, 15.768], [9.361, 5.66, 16.194], [2.793, 2.512, 23.309], [8.935, 0.422, 18.155], [1.317, 2.151, 19.62], [-0.016, 9.521, 23.238], [6.45, 9.488, 19.657], [1.361, 9.517, 21.77], [-0.049, 7.765, 21.293], [2.477, 0.769, 21.484], [2.794, 9.514, 23.296], [1.867, 4.079, 16.533], [2.047, 0.571, 18.612], [3.831, 3.322, 16.619], [3.474, 4.275, 18.572], [8.043, 6.024, 23.308], [9.196, 0.77, 22.878], [5.204, 0.776, 21.295], [1.357, 2.516, 21.783], [6.52, 10.685, 14.288], [5.232, 9.517, 23.242], [1.63, 6.289, 19.571], [6.609, 6.019, 21.78], [5.268, 0.723, 19.08], [7.724, 4.27, 21.5], [1.565, 2.05, 14.468], [2.794, 6.019, 23.306], [2.264, 5.734, 17.683], [6.611, 9.521, 21.778], [1.559, 8.957, 17.374], [5.588, 7.679, 14.666], [5.996, 9.477, 15.689], [6.1, 8.063, 17.466], [3.942, 7.764, 22.87], [1.356, 6.014, 21.782], [8.046, 9.52, 23.306], [0.429, 7.847, 19.05], [-0.017, 6.021, 23.254], [6.609, 2.52, 21.785], [4.11, 6.659, 17.893], [0.294, 6.346, 17.473], [4.602, 1.912, 15.556], [3.892, 9.668, 19.113], [6.147, 6.077, 19.624], [5.748, 3.866, 17.297], [9.21, 1.602, 15.111], [7.968, 9.113, 16.125], [8.045, 2.519, 23.314], [5.232, 6.018, 23.247], [-0.015, 2.516, 23.257], [2.473, 4.265, 21.497], [-0.35, 9.895, 15.739], [1.583, 5.782, 14.0], [4.239, 2.308, 12.704], [2.512, 7.037, 15.888], [4.775, 7.94, 12.297], [3.294, 0.747, 14.045], [6.315, 2.506, 19.619], [-0.243, 4.486, 14.863], [8.396, 0.987, 12.908], [6.438, 1.84, 11.452], [6.248, 0.361, 17.342], [1.751, 9.391, 14.775], [9.517, 9.704, 13.617], [4.219, 4.985, 15.512], [7.058, 2.334, 15.957], [9.91, 7.108, 14.917], [9.612, 2.331, 19.133], [7.378, 5.712, 16.009], [0.861, 1.255, 17.158], [8.927, 7.663, 12.892]]}, "notes_on_the_results": {"known_limit": "Where our DFT code holds a lanthanide's 4f shell in the core, it uses pslibrary's PAW files with an added f projector. That projector was set by agreement with VASP, so a repeat in VASP isn't wholly independent. "}, "run_times": ["melt and quench of 2 cells with the learned potential PET-MAD, 64 runs (164 atoms): 1,977 to 4,476 s each on 4 vCPUs (AMD EPYC, Intel Xeon).", "r²SCAN relaxation in our DFT code, 128 runs (164 atoms): 141 to 1,120 s each on 16 vCPUs (AMD EPYC, Intel Xeon).", "HSE06 single point in our DFT code, 4 runs (164 atoms): 504 to 854 s each on 16 vCPUs (AMD EPYC, Intel Xeon)."]}